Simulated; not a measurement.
{"formula": "TiPt4Zn3", "space_group": "Pmma", "property": "plasma frequency and Fermi velocity", "method": {"name": "r²SCAN", "program": "The DFT code and BoltzTraP2 26.3.1", "known_error": "In our tests on 28 metals, its plasma frequencies missed the measured ones by 13% in the median and were mostly too high, most of all in the magnets Fe and FeSn, at 1.7 and 2.6 times the measured."}, "notes": ["BoltzTraP2 interpolated the bands from 405 irreducible k-points. The sums over the Fermi surface are at 300 K, without spin–orbit coupling. The plasma frequency is Drude's, unscreened. All electrons are taken to have one mean free path λ, which isn't calculated. Correlations that make electrons heavier are left out."], "values": {"plasma_frequency_eV": 4.02, "rms_fermi_velocity_1e5_m_per_s": 5.75, "resistivity_times_mean_free_path_1e-16_ohm_m2": 18.4, "lowest_plasma_frequency_eV": 3.55, "highest_plasma_frequency_eV": 4.3, "resistivity_times_mean_free_path_along_best_axis_1e-16_ohm_m2": 15.6, "resistivity_times_mean_free_path_along_worst_axis_1e-16_ohm_m2": 25.7}, "structure": {"cell": {"a": 8.975, "b": 5.642, "c": 4.582}, "sites": [["Ti", "2a", 0, 0, 0], ["Pt", "4h", 0, 0.252, 0.5], ["Pt", "4k", 0.25, 0.253, 0.0933], ["Zn", "2b", 0, 0.5, 0], ["Zn", "2e", 0.25, 0, 0.5919], ["Zn", "2f", 0.25, 0.5, 0.5934]], "relaxed_in": "r²SCAN", "starting_structure": "a calculated one from the Alexandria database"}, "ground_state": {"method": "r²SCAN", "program": "dft", "energy_above_hull_meV_per_atom": 12, "magnetic_order": "none"}, "notes_on_the_results": {"notes": ["The plasma frequency is 4.30 eV along c, 4.18 along a and 3.55 along b, with a root mean square of 4.02. On their own k-mesh, these sums have 0.27 states per eV and atom at the Fermi level.", "The resistivity times λ is 15.6 × 10⁻¹⁶ Ω m² along c, 16.7 along a and 25.7 along b, with a harmonic mean of 18.4."]}, "run_times": {"this_property": ["r²SCAN single point with band energies, 5 runs (16 atoms, 180 k-points): from 10 s (bands at 69 k-points) to 29 s (bands at 320 k-points) on 16 vCPUs (AMD EPYC), summing to 1.8 min.", "BoltzTraP2, band interpolation and Boltzmann transport, 3 runs (16 atoms, 6 bands): from 5 s (69 irreducible k-points) to 6 s (165 irreducible k-points) on 4 vCPUs (Intel Xeon), summing to 16 s.", "Together these used 29 vCPU-minutes."]}}